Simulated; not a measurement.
{"formula": "Ba2ScTaSe6", "space_group": "R-3m", "property": "plasma frequency and Fermi velocity", "method": {"name": "r²SCAN+rVV10", "program": "The DFT code and BoltzTraP2 26.3.1", "known_error": "In our tests on 28 metals, its plasma frequencies missed the measured ones by 13% in the median and were mostly too high, most of all in the magnets Fe and FeSn, at 1.7 and 2.6 times the measured."}, "caution": "Some of these results are doubtful; see the notes after them.", "values": {"plasma_frequency_eV": null, "rms_fermi_velocity_1e5_m_per_s": null, "resistivity_times_mean_free_path_1e-16_ohm_m2": null}, "structure": {"cell": {"a": 7.196, "c": 36.665}, "sites": [["Ba", "6c", 0, 0, 0.126], ["Ba", "6c", 0, 0, 0.2947], ["Sc", "6c", 0, 0, 0.4147], ["Ta", "3a", 0, 0, 0], ["Ta", "3b", 0, 0, 0.5], ["Se", "18h", 0.1641, 0.8359, 0.0403], ["Se", "18h", 0.164, 0.836, 0.2074]], "relaxed_in": "r²SCAN+rVV10", "starting_structure": "a calculated one from the Alexandria database"}, "ground_state": {"method": "r²SCAN+rVV10", "program": "dft", "energy_above_hull_meV_per_atom": 64, "magnetic_order": "none"}, "notes_on_the_results": {"notes": ["BoltzTraP2 interpolated the bands from 14928 irreducible k-points. The sums over the Fermi surface are at 300 K, without spin–orbit coupling. The plasma frequency is Drude's, unscreened. All electrons are taken to have one mean free path λ, which isn't calculated. Correlations that make electrons heavier are left out. The figures below failed a check, so they are only a guide, and aren't given as values.", "The plasma frequency is 0.31 eV in the ab plane and 0.29 along c, with a root mean square of 0.30. The root-mean-square velocity is 2.45 × 10⁵ m/s. On their own k-mesh, these sums have 0.016 states per eV and atom at the Fermi level.", "The resistivity times λ is 1300 × 10⁻¹⁶ Ω m² in the ab plane and 1700 along c, with a harmonic mean of 1400. A product of over 999 isn't given as a value, since it is only rough, and the k-mesh's noise can make it far too low.", "With under 0.02 states per eV and atom at the Fermi level the sums are unsure, since the k-meshes may miss or misjudge such small pockets of carriers. The valence and conduction bands overlap by next to nothing, if at all, so the number of carriers depends strongly on the temperature.", "The remaining notes are on the crystal's structure and ground state.", "The ground state's bands, in r²SCAN+rVV10, touch or overlap only slightly, and that functional can close a real gap."]}, "run_times": {"this_property": ["r²SCAN+rVV10 single point with band energies, 36 runs (20 atoms, 108 k-points): from 17 s (bands at 50 k-points) to 3.1 min (bands at 1,067 k-points) on 16 vCPUs (AMD EPYC), summing to 66 min.", "BoltzTraP2, band interpolation and Boltzmann transport, 6 runs (20 atoms, 7 bands): from 3 s (28 irreducible k-points) to 60 s (2,480 irreducible k-points) on 4 vCPUs (AMD EPYC), summing to 82 s.", "BoltzTraP2, band interpolation and Boltzmann transport, 2 runs (20 atoms, 7 bands): 3.0 min (6,944 irreducible k-points) and 16 min (14,928 irreducible k-points) on 32 vCPUs.", "Together these used 28 vCPU-hours."]}}